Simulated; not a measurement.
{"formula": "TlSH", "space_group": "Cmcm", "property": "orbital make-up of the electronic states", "method": {"name": "r²SCAN, with Löwdin's projections of the states", "program": "our DFT code", "known_error": "In our tests on 61 crystals, our DFT code and VASP agreed within 0.05 eV on a centre and 1 point on a share nine times in ten, but another choice of orbitals often changes a share by 10 to 60% of itself, and typically moves a centre by 0.1 eV, or by 0.3 for an early metal's d and 0.7 for a metal's p."}, "notes": ["Our DFT code projects the states on free atoms' orbitals, made orthogonal by Löwdin's method, and our own script averages over energy, so counts and shares are approximate.", "A shell's centre is the mean energy of the middle 80% of its filled states, over all its element's atoms, and its marks are the means around their 10% and 90% points. Its count includes its share of the bonds, so a formally empty shell has one too.", "Energies are from the valence-band top, and states are counted down to −12 eV, or −17 for Tl 6s, Tl 6p and S 3p. A shell may have gaps between its marks, so its centre is a mean and needn't be a level. Weight in a distant band can pull a mark far out, and the centre too.", "The shares of the highest filled and the lowest empty state are means over any states that are degenerate with them. Those within 0.3 eV can differ, since a flatter band nearby can outweigh that state.", "The rest of the states lies in shells that aren't named, such as most elements' outer s, or in no orbital, as between the atoms.", "These states are calculated without spin–orbit coupling, which would split Tl 6p.", "The remaining notes are on the crystal's structure and ground state.", "The crystal's relaxation began in space group Ama2 with 6 atoms in the primitive cell, and ended within 0.03 Å of the higher symmetry of space group Cmcm.", "With spin–orbit coupling a gap in r²SCAN is usually too narrow, so it needn't be nearer the real one than the gap without."], "caution": "The crystal's structure or ground state is in some doubt; see the notes after the results.", "structure": {"cell": {"a": 4.745, "b": 6.572, "c": 8.579}, "sites": [["Tl", "4a", 0, 0, 0], ["H", "4c", 0, 0.4145, 0.25], ["S", "4c", 0, 0.6197, 0.25]], "relaxed_in": "r²SCAN", "starting_structure": "a calculated one from the Open Quantum Materials Database"}, "values": {"filled_shells": {"Tl 6s": {"electrons_per_atom": 1.9, "centre_eV": -5.0, "lower_mark_eV": -6.5, "upper_mark_eV": -1.5}, "Tl 6p": {"electrons_per_atom": 0.9, "centre_eV": null, "lower_mark_eV": null, "upper_mark_eV": -1.7}, "H 1s": {"electrons_per_atom": 0.5, "centre_eV": -5.59, "lower_mark_eV": -6.6, "upper_mark_eV": -4.5}, "S 3p": {"electrons_per_atom": 4.6, "centre_eV": -3.06, "lower_mark_eV": -6.3, "upper_mark_eV": -1.2}}, "shares_within_0.3_eV_of_the_valence_band_top_percent": {"S 3p": 68, "Tl 6s": 27, "Tl 6p": 3, "the rest": 1}, "shares_within_0.3_eV_of_the_conduction_band_bottom_percent": {"Tl 6p": 77, "S 3p": 8, "H 1s": 4, "Tl 6s": 1, "the rest": 10}, "shares_of_the_highest_filled_state_percent": {"S 3p": 71, "Tl 6s": 28, "the rest": 1}, "shares_of_the_lowest_empty_state_percent": {"Tl 6p": 82, "S 3p": 8, "H 1s": 7, "the rest": 4}}, "ground_state": {"method": "r²SCAN", "program": "our DFT code", "energy_above_hull_meV_per_atom": 16, "magnetic_order": "none"}, "notes_on_the_results": {"notes": ["Part of Tl 6p lies far down, among the s bands, which pull its lower mark down to −13.1 eV, and can pull its centre too, which comes out at −4.42 eV, so neither is given as a value.", "The remaining notes are on the crystal's structure and ground state.", "The crystal lies 16 meV per atom above another structure of this formula, one from OQMD in space group Pbcm.", "Without spin–orbit coupling, a narrow gap in r²SCAN of a compound of Sb, Te, Hg or Tl can be too wide as well as too narrow."]}, "run_times": {"this_property": ["Our DFT code, r²SCAN single point with density of states (6 atoms, 147 k-points, 1,575-point k-mesh for the density of states): 13 s on 16 vCPUs (Intel Xeon)."]}}